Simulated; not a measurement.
{"formula": "Y2MgIn2", "space_group": "P4/mbm", "property": "Bader charges", "method": {"name": "r²SCAN, with Bader's analysis of the density", "program": "our DFT code", "known_error": "In our tests on over 100 crystals, our DFT code's and VASP's mean charges of an element differed by 0.01 e in the median, and by about 0.3 e at most, in perchlorates, where our DFT code's match a calculation with all the electrons."}, "notes": ["A Bader charge is not an oxidation state: in a salt it's usually smaller, and in an alloy it also counts how the atoms share the space.", "Our own script averages the atoms' charges, and gives any maximum of the density on a bond between two like atoms of a non-metal or metalloid to those atoms.", "Electrons between the atoms, as in an electride, count as an atom's unless the density has a maximum there."], "structure": {"cell": {"a": 7.66, "c": 4.581}, "sites": [["Y", "4g", 0.1687, 0.6687, 0], ["Mg", "2b", 0, 0, 0.5], ["In", "4h", 0.3664, 0.8664, 0.5]], "relaxed_in": "r²SCAN", "starting_structure": "a calculated one from the Alexandria database"}, "values": {"mean_charges_e": {"Y": 1.5, "Mg": 1.12, "In": -2.07}, "mean_basin_volumes_Å3": {"Y": 19.4, "Mg": 12.7, "In": 41.5}}, "ground_state": {"method": "r²SCAN", "program": "our DFT code", "energy_above_hull_meV_per_atom": 33, "magnetic_order": "none"}, "run_times": {"this_property": ["Our DFT code, r²SCAN single point with Bader charges (10 atoms, 350 k-points): 29 s on 4 vCPUs (AMD EPYC)."]}}